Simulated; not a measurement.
{"formula": "C24H37AuCl4O10", "space_group": "P-1", "property": "refractive index and optical absorption", "method": {"name": "r²SCAN+rVV10 by independent particles, moved to HSE06's gap, without excitons, local fields, phonons or spin–orbit coupling", "program": "dft", "known_error": "In our tests on three crystals of molecules or rare-gas atoms the refractive index was 6 to 9% too high, partly because their relaxed cells are denser than the measured ones."}, "notes": ["The onsets rest on HSE06's gap, which is too narrow in such crystals, and leave out excitons, which lower a real edge and so take back much of that error, or reverse it. In our two tests, that gap lay 0.3 and 0.4 eV above the measured edge of absorption.", "Coordinates of k are in the reciprocal axes of the conventional cell."], "caution": "Some of these results are doubtful; see the notes after them.", "structure": {"cell": {"a": 7.578, "b": 8.305, "c": 11.622, "alpha": 85.76, "beta": 89.23, "gamma": 74.53}, "sites": [["Au", "1a", 0, 0, 0], ["H", "1h", 0.5, 0.5, 0.5], ["H", "2i", 0.0268, 0.563, 0.6381], ["H", "2i", 0.0643, 0.5897, 0.2876], ["H", "2i", 0.037, 0.1463, 0.7612], ["H", "2i", 0.108, 0.8376, 0.7703], ["H", "2i", 0.1666, 0.4983, 0.8278], ["H", "2i", 0.1928, 0.2957, 0.1847], ["H", "2i", 0.2268, 0.2797, 0.8144], ["H", "2i", 0.2598, 0.6846, 0.6059], ["H", "2i", 0.2717, 0.0118, 0.2757], ["H", "2i", 0.2974, 0.4162, 0.5039], ["H", "2i", 0.3335, 0.8376, 0.4303], ["H", "2i", 0.3518, 0.6782, 0.2507], ["H", "2i", 0.3574, 0.4922, 0.0918], ["H", "2i", 0.3904, 0.4242, 0.3809], ["H", "2i", 0.4064, 0.6069, 0.8798], ["H", "2i", 0.4092, 0.1797, 0.136], ["H", "2i", 0.4862, 0.0318, 0.3269], ["H", "2i", 0.504, 0.2895, 0.8649], ["C", "2i", 0.0605, 0.4338, 0.6747], ["C", "2i", 0.1013, 0.0798, 0.6884], ["C", "2i", 0.1406, 0.9055, 0.693], ["C", "2i", 0.1468, 0.1668, 0.5912], ["C", "2i", 0.2086, 0.4012, 0.766], ["C", "2i", 0.2248, 0.8198, 0.6009], ["C", "2i", 0.2273, 0.0799, 0.4959], ["C", "2i", 0.2681, 0.9064, 0.5019], ["C", "2i", 0.3353, 0.2352, 0.2108], ["C", "2i", 0.3442, 0.0994, 0.3049], ["C", "2i", 0.4645, 0.4614, 0.1584], ["C", "2i", 0.4788, 0.6215, 0.206], ["O", "2i", 0.1163, 0.3373, 0.5768], ["O", "2i", 0.256, 0.1787, 0.4031], ["O", "2i", 0.3661, 0.4794, 0.4549], ["O", "2i", 0.3766, 0.4062, 0.7117], ["O", "2i", 0.4166, 0.3574, 0.2504], ["Cl", "2i", 0.0531, 0.7133, 0.0101], ["Cl", "2i", 0.3074, 0.9737, 0.9816]], "relaxed_in": "r²SCAN+rVV10", "starting_structure": "a measured one from the Crystallography Open Database"}, "values": {"refractive_index_at_long_wavelengths": 1.76, "electronic_permittivity": 3.1, "refractive_index_at_589_nm": 1.81, "refractive_index_at_589_nm_by_polarisation": {"at 29° from c": 1.69, "at 41° from a": 1.86, "at 18° from b": 1.89}, "birefringence_at_long_wavelengths": 0.169, "birefringence_at_589_nm": 0.196, "abbe_number": null, "onset_of_direct_absorption_at_1_per_μm_eV": 2.57, "onset_above_band_gap_eV": 1.4, "onset_of_direct_absorption_at_10_per_μm_eV": 4.72, "direct_absorption_at_589_nm_per_μm": 0.12, "efficiency_of_an_ideal_solar_cell_0.5_μm_thick_by_direct_absorption_percent": 6.4}, "ground_state": {"method": "r²SCAN+rVV10", "program": "dft", "energy_above_hull_meV_per_atom": 211, "magnetic_order": "none"}, "notes_on_the_results": {"notes": ["Every transition is moved up by 0.79 eV, which makes the least direct gap 1.28 eV, as in HSE06. The band gap in HSE06 is 1.17 eV, and without phonons nothing is absorbed between the two.", "The transition across r²SCAN+rVV10's least direct gap, at the zone-boundary point k = (0, 0, 0.5), is forbidden or nearly so: its Kane energy 2|p|²/m is under 0.01 eV. No transition at that point up to 3.0 eV higher has a mean Kane energy of 1 eV.", "Direct absorption that is under 1 per μm, but can still matter in a thick piece, begins at the least direct gap of 1.28 eV.", "Some polarisation reaches 1 per μm at 2.43 eV, and at 5.21 eV all of them do, a spread of 2.77 eV. The first polarisation lies at 42° from c and the last at 9° from c, 52° apart. In between, the strongest absorption falls back to 1.5 per μm, at 2.72 eV.", "Up to 8 eV, the mean ε₂, smoothed by 0.1 eV, has peaks of 0.73 at 3.4 eV, 3.5 at 5.4 eV and 2.5 at 6.3 eV.", "Light of 589 nm lies above the direct gap, so the index there is the real part of a complex one, which we haven't tested and which can change fast with the wavelength. The mean index rises by 0.0704 from 656 to 486 nm, for an Abbe number of 11.6, which doesn't count, since the crystal absorbs at or near those wavelengths.", "Sunlight (AM1.5G) offers 41.5 mA/cm² above the band gap of 1.17 eV, of which a film 500 nm thick on a mirror, with no reflection at its front, absorbs 8.3 by direct transitions. With only the radiative loss of a perfect absorber with that gap, a film's efficiency would be 6.4%. That is as uncertain as the absorption near the edge.", "The shift exceeds the gap that it corrects, so the strength of the absorption near the edge is uncertain. Local fields, which are strong in a molecule or a molecular ion, would lower the index most along its bonds, and can halve the birefringence, though they hardly changed a carbonate's. If p, d or f levels of Au form a band edge, spin–orbit coupling mixes them, which can brighten a weak or forbidden transition, though not one that parity forbids, and can shrink the spread between polarisations.", "Spin–orbit coupling, which is left out, widens the least direct gap by 0.06 eV, and may move the onsets by as much.", "The remaining notes are on the crystal's structure and ground state.", "In r²SCAN+rVV10, a gap as narrow as this crystal's is often half the real one, or less."]}, "run_times": {"this_property": ["HSE06 single point with band energies (76 atoms, 18 k-points, bands at 6 k-points): 75 s on 32 vCPUs (Intel Xeon).", "r²SCAN+rVV10 single point with independent-particle optics (76 atoms, 60 k-points, 296 bands, k·p interpolation between the k-points): 78 s on 16 vCPUs (AMD EPYC).", "r²SCAN+rVV10 single point with independent-particle optics (76 atoms, 60 k-points, 1 k-point for the optics, 83 empty bands): 2.1 min on 16 vCPUs (Intel Xeon).", "Together these used 94 vCPU-minutes."]}}